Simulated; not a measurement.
{"formula": "Sr3Al2Si2", "space_group": "Immm", "property": "plasma frequency and Fermi velocity", "method": {"name": "r²SCAN", "program": "The DFT code and BoltzTraP2 26.3.1", "known_error": "In our tests on 28 metals, its plasma frequencies missed the measured ones by 13% in the median and were mostly too high, most of all in the magnets Fe and FeSn, at 1.7 and 2.6 times the measured."}, "notes": ["BoltzTraP2 interpolated the bands from 477 irreducible k-points. The sums over the Fermi surface are at 300 K, without spin–orbit coupling. The plasma frequency is Drude's, unscreened. All electrons are taken to have one mean free path λ, which isn't calculated. Correlations that make electrons heavier are left out."], "structure": {"cell": {"a": 4.206, "b": 4.854, "c": 19.182}, "sites": [["Sr", "2a", 0, 0, 0], ["Sr", "4j", 0.5, 0, 0.1849], ["Al", "4i", 0, 0, 0.4332], ["Si", "4j", 0.5, 0, 0.3612]], "relaxed_in": "r²SCAN", "starting_structure": "a measured one from the Crystallography Open Database"}, "values": {"plasma_frequency_eV": 2.33, "rms_fermi_velocity_1e5_m_per_s": 4.62, "resistivity_times_mean_free_path_1e-16_ohm_m2": 43.4, "lowest_plasma_frequency_eV": 0.74, "highest_plasma_frequency_eV": 3.03, "resistivity_times_mean_free_path_along_best_axis_1e-16_ohm_m2": 24.5, "resistivity_times_mean_free_path_along_worst_axis_1e-16_ohm_m2": 436}, "ground_state": {"method": "r²SCAN", "program": "dft", "energy_above_hull_meV_per_atom": 0, "magnetic_order": "none"}, "notes_on_the_results": {"notes": ["The plasma frequency is 3.03 eV along a, 2.57 along b and 0.74 along c, with a root mean square of 2.33.", "The resistivity times λ is 24.5 × 10⁻¹⁶ Ω m² along a, 38.5 along b and 436 along c, with a harmonic mean of 43.4."]}, "run_times": {"this_property": ["r²SCAN single point with band energies (7 atoms, 240 k-points, bands at 76 k-points): 7 s on 4 vCPUs (AMD EPYC).", "r²SCAN single point with band energies, 4 runs (7 atoms, 240 k-points): from 4 s (bands at 186 k-points) to 15 s (bands at 477 k-points) on 16 vCPUs, summing to 32 s.", "BoltzTraP2, band interpolation and Boltzmann transport, 3 runs (7 atoms, 3 bands): from 3 s (76 irreducible k-points) to 4 s (186 irreducible k-points) on 4 vCPUs (Intel Xeon), summing to 10 s.", "Together these used 9.7 vCPU-minutes."]}}